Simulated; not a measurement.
{"formula": "Ba2TaNb4O9", "space_group": "P4/mmm", "property": "relaxed structure and formation energy", "method": {"name": "r²SCAN", "program": "dft", "known_error": "On oxides and halides in our tests, it missed measured formation enthalpies by 0.07 eV per atom and volumes by 1% on average. Its competing phases and elements may have used one too. Put on one zero, their energies agreed within 0.13 meV per atom in nine of ten, but about one magnetic run in fifty ended in another state."}, "notes": ["A learned potential took the relaxation's first steps, and DFT finished it. No distortion of lower symmetry was looked for, except any that an order of spins or orbitals brings, so the crystal may be unstable against one.", "The values with spin–orbit coupling rest on a further run, with no atom moved. All the others leave it out.", "The hull is built from a list of measured and predicted phases of these elements, in the same method. Most of those were relaxed by a learned potential and then loosely by DFT, which in a few left the potential's cell as it was.", "In our tests the cohesive energies of 22 transition metals missed by 0.4 eV per atom on average, and a compound carries its elements' errors in proportion.", "The states at the Fermi level are averaged over about 0.1 eV.", "A label such as Nb1 counts that element's sites, in the structure's order.", "The formation energy is relative to bcc Ba, bcc Ta, bcc Nb and O₂ molecules.", "Our list of phases has no other structure of this formula, so none was compared."], "values": {"formation_energy_eV_per_atom": -2.843, "energy_above_hull_meV_per_atom": 0, "cohesive_energy_eV_per_atom": 6.8, "band_gap_eV": 0.0, "states_at_fermi_level_per_eV_per_atom": 0.14, "unenhanced_sommerfeld_coefficient_mJ_per_K2_per_mol_of_atoms": 0.32, "density_g_per_cm3": 7.54, "volume_Å3_per_atom": 13.37, "magnetic_order": "none", "formation_energy_with_spin_orbit_eV_per_atom": -2.843, "band_gap_with_spin_orbit_eV": 0.0, "states_at_fermi_level_with_spin_orbit_per_eV_per_atom": 0.14, "dimensions_of_bonding": 3, "is_polar": false, "nearest_neighbours_Å": {"Ta–O": 1.95, "Nb–O": 2.09, "Ba–O": 2.83}, "neighbours": {"Ba": "12 O (4 at 2.83, 4 at 2.96 and 4 at 2.97 Å) [BaO₁₂ cuboctahedron]", "Ta": "6 O (2 at 1.95 and 4 at 2.09 Å) [TaO₆ octahedron]", "Nb1": "4 O (2 at 2.09 and 2 at 2.12 Å) and 8 Nb (4 at 2.88 and 4 at 2.95 Å)", "Nb2": "5 O (4 at 2.09 and 1 at 2.19 Å) and 4 Nb at 2.88 Å [NbO₅ square pyramid]", "O1": "4 Nb at 2.09 Å", "O2": "2 Ta at 2.09 Å (180° apart) and 4 Ba at 2.97 Å", "O3": "1 Ta at 1.95 Å, 1 Nb at 2.19 Å (Ta–O–Nb 180°) and 4 Ba at 2.96 Å", "O4": "3 Nb (2 at 2.09 and 1 at 2.12 Å) and 2 Ba at 2.83 Å"}, "shortest_distances_of_other_pairs_Å": {"Ba–Nb": 3.59, "Ba–Ta": 3.63}, "lowest_mixture_of_other_formulas": [{"formula": "Ba4TaNb9O18", "space_group": "I4/mmm", "share_of_atoms": 0.667, "formation_energy_eV_per_atom": -2.832, "structure_is_by_analogy": true}, {"formula": "Ba2Ta2Nb3O9", "space_group": "Pmmm", "share_of_atoms": 0.333, "formation_energy_eV_per_atom": -2.843, "structure_is_from": "our own calculations"}], "energy_above_that_mixture_meV_per_atom": -8}, "structure": {"cell": {"a": 4.176, "c": 12.268}, "sites": [["Ba", "2g", 0, 0, 0.172], ["Ta", "1c", 0.5, 0.5, 0], ["Nb", "2e", 0, 0.5, 0.5], ["Nb", "2h", 0.5, 0.5, 0.3381], ["O", "1b", 0, 0, 0.5], ["O", "2f", 0, 0.5, 0], ["O", "2h", 0.5, 0.5, 0.1593], ["O", "4i", 0, 0.5, 0.3274]], "relaxed_in": "r²SCAN", "before_relaxation": {"source": "a calculated one, made by putting other elements into a structure from the Materials Project or the Crystallography Open Database and relaxing it with the learned potential PET-OMat", "space_group": "P4/mmm", "cell": {"a": 4.216, "c": 12.432}, "sites": [["Ba", "2g", 0, 0, 0.1718], ["Ta", "1c", 0.5, 0.5, 0], ["Nb", "2e", 0, 0.5, 0.5], ["Nb", "2h", 0.5, 0.5, 0.3387], ["O", "1b", 0, 0, 0.5], ["O", "2f", 0, 0.5, 0], ["O", "2h", 0.5, 0.5, 0.1581], ["O", "4i", 0, 0.5, 0.3272]]}}, "notes_on_the_results": {"notes": ["Through its 12 O, Ba shares faces with 5 Ba, 4 Ta and 4 Nb, and corners with 8 Ba and 4 Nb. Through its 6 O, Ta shares faces with 8 Ba, and corners with 4 Ta (Ta–O–Ta 180°) and 2 Nb. Through its 4 O, Nb1 shares corners with 4 Ba and 10 Nb (Nb–O–Nb 86 to 180°). Through its 5 O, Nb2 shares faces with 4 Ba, and corners with 1 Ta and 8 Nb (Nb–O–Nb 86 to 173°).", "The relaxed crystal is itself among the listed phases, one from our own calculations.", "No lower state came from starting with parallel or opposed spins."]}, "run_times": {"relaxation_and_ground_state": ["r²SCAN single point, 16 runs: from 6 s (16 atoms, 100 k-points, light settings) to 88 s (32 atoms, 50 k-points, spin-polarised, light settings) on 4 vCPUs, summing to 8.4 min.", "r²SCAN single point, 3 runs (32 atoms, spin-polarised, light settings): from 18 s to 30 s (both of those: 75 k-points) on 16 vCPUs, summing to 66 s.", "r²SCAN relaxation (16 atoms, 243 k-points, 5 steps): 24 s on 4 vCPUs (Intel Xeon 6975P-C).", "r²SCAN single point with band energies (16 atoms, 196 k-points, bands at 121 k-points): 20 s on 4 vCPUs (Intel Xeon 6975P-C).", "r²SCAN single point with density of states (16 atoms, 147 k-points, 1,176-point k-mesh for the density of states): 37 s on 4 vCPUs (Intel Xeon).", "r²SCAN+SOC single point with density of states (16 atoms, 147 k-points, 1,176-point k-mesh for the density of states): 4 s on one H100 GPU.", "Together these used 57 vCPU-minutes and 4 s of an H100."]}}